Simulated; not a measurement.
{"material": "amorphous Ta₇₂Zr₂₈ oxide", "nominal_atomic_percent": {"O": 70.24, "Ta": 21.43, "Zr": 8.33}, "how_its_cells_were_made": "The learned potential PET-MAD-S 1.6 cooled 6 melts of about 102 atoms (starting temperature 3900 to 4500 K) at 85 to 99 K/ps, with its pressure corrected to DFT's, to 45% of their starting temperature, and then to 300 K in a few ps. VASP, in r²SCAN+rVV10 without spin, then relaxed each glass's atoms and volume at 0 K. Springs kept the hot anions from pairing. So fast a quench leaves more disorder than a real glass has, and the composition may really crystallise or unmix.", "cell": "Number 6 of 6. One cell's values scatter about the glass's.", "atoms_in_the_cell": {"O": 73, "Ta": 22, "Zr": 9}, "structure": {"method": "A learned potential's quench, last relaxed in r²SCAN+rVV10 by our DFT code.", "cubic_cell_side_angstrom": 11.265, "positions_angstrom": {"O": [[2.14, 8.96, 4.95], [11.15, 3.89, 2.73], [2.98, 3.86, 10.55], [9.26, 8.97, 9.52], [6.2, 9.07, 5.35], [4.28, 4.03, 3.39], [3.26, 6.78, 4.18], [0.72, 2.37, 10.39], [8.91, 3.41, 5.86], [11.08, 1.33, 1.6], [2.36, 5.43, 2.19], [1.25, 9.62, 2.47], [9.4, 7.64, 2.4], [5.08, 7.91, 11.16], [5.39, 9.5, 8.95], [6.62, 3.68, 10.8], [4.3, 2.89, 8.61], [2.08, 2.82, 1.56], [10.27, 5.09, 7.66], [8.13, 5.75, 1.02], [4.43, 6.19, 9.15], [4.84, 6.91, 6.32], [9.95, 1.84, 4.04], [7.44, 7.39, 9.94], [7.31, 9.62, 11.21], [8.42, 7.3, 4.91], [0.98, 7.04, 6.48], [10.83, 5.46, 5.19], [5.75, 1.37, 3.82], [0.91, 10.8, 11.2], [9.99, 6.77, 10.47], [6.9, 7.84, 1.9], [1.62, 3.44, 7.83], [9.6, 0.26, 10.32], [6.94, 2.93, 7.97], [8.61, 4.85, 9.44], [9.53, 2.44, 8.41], [2.72, 5.39, 6.25], [0.46, 7.43, 3.38], [8.7, 4.64, 3.51], [7.88, 11.14, 4.83], [2.96, 9.33, 10.67], [9.42, 2.88, 0.47], [5.93, 10.25, 2.91], [5.71, 0.73, 6.48], [0.19, 4.79, 0.11], [3.14, 0.99, 10.44], [1.49, 7.25, 0.68], [3.02, 0.14, 2.29], [9.94, 7.88, 7.14], [3.97, 10.75, 4.77], [7.48, 1.19, 1.37], [1.24, 5.77, 8.84], [10.18, 9.29, 0.64], [9.59, 10.71, 2.67], [7.7, 5.73, 7.16], [0.73, 8.28, 9.64], [5.66, 3.92, 5.97], [0.52, 3.33, 5.72], [6.2, 6.2, 4.34], [3.5, 2.45, 5.94], [11.14, 10.82, 8.49], [2.07, 1.05, 7.91], [3.11, 8.46, 7.59], [10.5, 9.49, 4.54], [1.35, 0.6, 4.91], [9.95, 0.45, 6.47], [3.71, 8.45, 2.22], [7.82, 11.02, 8.39], [4.68, 5.2, 0.66], [4.69, 2.46, 1.13], [4.84, 10.65, 0.62], [7.39, 8.23, 7.61]], "Ta": [[2.76, 10.89, 0.36], [0.81, 5.06, 6.99], [7.2, 9.4, 9.27], [11.02, 9.78, 10.04], [8.5, 3.96, 7.53], [5.9, 11.02, 4.75], [1.8, 1.95, 6.33], [9.52, 0.6, 8.37], [3.65, 3.96, 1.64], [10.68, 9.07, 2.54], [8.29, 4.27, 11.16], [6.67, 7.42, 5.99], [10.17, 3.81, 4.33], [2.79, 7.51, 6.06], [2.35, 10.59, 3.92], [5.37, 8.91, 1.39], [9.65, 0.11, 4.65], [5.31, 2.47, 7.05], [2.18, 7.2, 2.54], [0.57, 6.4, 10.49], [2.28, 2.43, 9.46], [0.32, 3.05, 1.05]], "Zr": [[5.64, 0.9, 1.87], [8.92, 6.9, 8.52], [7.82, 6.37, 3.12], [4.83, 4.53, 10.04], [3.99, 8.15, 9.42], [9.32, 0.7, 0.97], [10.48, 7.52, 5.36], [4.45, 5.16, 4.98], [8.48, 7.92, 0.35]]}}, "density": {"method": "The volume that VASP's r²SCAN+rVV10 gave after the learned potential's quench.", "known_error": "It was 4% from the measured density (root mean square) in 45 oxide glasses and dense films.", "g_per_cm3": 6.93}, "thermal_conductivity": {"method": "Calculated by the harmonic theory of Allen and Feldman, in r²SCAN+rVV10 without spin, by our plane-wave PAW DFT code. That relaxed the cell's atoms again at its volume, to 0.003 eV/Å, and found its force constants by perturbation theory, at 500 eV and Γ. They were interpolated to 4×4×4 wavevectors, with the long-ranged forces of the Born charges. A mode's diffusivity sums its couplings to the others by the heat flux, and we gave that sum's delta function a Gaussian's standard deviation of 1 meV, which is four spacings of the lower half of the modes. The modes have Bose–Einstein statistics, and the structure is frozen at every temperature. Anharmonicity, the long free paths of sound waves, any electrons' heat and a film's interfaces are left out.", "known_error": "It usually reads low, and it failed its check on films. For about 55 bulk oxide glasses at room temperature, it gave a median 0.8 of the measured value, and 0.65 to 1.1 for eight in ten. About a quarter of those were measured as diffusivities, which we multiplied by our own heat capacities. For 19 oxide and nitride films the median was 0.8 too, but that range was 0.5 to 1.6, and it predicted the changes between one laboratory's films no better than assuming none. In–Zn and In–Ga–Zn oxides read 0.45 to 0.75, and no oxide of Hf or Zr could be checked. Other temperatures are nearly unchecked, and the cold values can be much lower still, as Si₃N₄'s was at 100 K.", "at_300_k_w_per_m_k": 0.713, "along_x_y_and_z_at_300_k_w_per_m_k": [0.703, 0.637, 0.8], "by_temperature_w_per_m_k": {"100 K": 0.376, "150 K": 0.505, "200 K": 0.597, "250 K": 0.664, "300 K": 0.713, "400 K": 0.778, "500 K": 0.816, "600 K": 0.84}}, "dielectric_response": {"method": "Perturbation theory in r²SCAN+rVV10 by our DFT code, on a shifted 2×2×2 mesh, with the ions' part from the harmonic modes at Γ. One soft mode can dominate that part in a cell.", "known_error": "These weren't themselves checked against measurements. In 356 oxide cells both constants were a median 2% above those of a method in VASP, whose static constant erred by about 25% against measured oxides. That one was 1.6 to 1.8 times too high for five of nine films with much La or Zr, and only 0.4 to 0.6 of the four highest measured constants, those of Nb₂O₅, SrTa₂O₆, LaLuO₃ and a bismuth borate.", "electronic_dielectric_constant": 4.33, "static_dielectric_constant": 19.6, "mean_born_charges_e": {"O": -2.53, "Ta": 6.22, "Zr": 5.3}}, "run_times": ["r²SCAN+rVV10 relaxation, perturbation theory with a field and Allen–Feldman sums in our DFT code (104 atoms): 635 s on 16 vCPUs (AMD EPYC)."]}